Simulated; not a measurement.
{"formula": "C4H7GaO8", "space_group": "Ibam", "property": "spin–orbit splittings at the band edges", "method": {"name": "r²SCAN with spin–orbit coupling", "program": "dft", "known_error": "In our tests on 11 semiconductors with no atom heavier than tellurium, r²SCAN's split-off energies were typically 5% under the measured ones (in Carrier and Wei, arXiv:cond-mat/0403409), while its gaps are usually too narrow, and its spin splittings have had only one test against measurement (Sakano et al., arXiv:1205.3005)."}, "notes": ["The bands, and so the gap, were made self-consistent with spin–orbit coupling, with no atom moved.", "The crystal has an inversion, which with time reversal keeps every level twofold, so no band's spins are split.", "Coordinates of k are in the reciprocal axes of the conventional cell.", "The remaining notes are on the crystal's structure and ground state.", "The gap in r²SCAN+rVV10 is typically 20 to 30% too narrow, by our tests."], "structure": {"cell": {"a": 8.543, "b": 10.791, "c": 15.995}, "sites": [["Ga", "8h", 0, 0, 0.0908], ["H", "8j", 0.2101, 0.11, 0], ["H", "16k", 0.1003, 0.2859, 0.4531], ["H", "16k", 0.1221, 0.4411, 0.3151], ["H", "16k", 0.1484, 0.1735, 0.1754], ["C", "16k", 0.2299, 0.4896, 0.2976], ["C", "16k", 0.2364, 0.384, 0.16], ["O", "8j", 0.1067, 0.6572, 0], ["O", "8j", 0.0983, 0.0842, 0], ["O", "16k", 0.1362, 0.0785, 0.1781], ["O", "16k", 0.1323, 0.3088, 0.1785], ["O", "16k", 0.149, 0.1367, 0.3889]], "relaxed_in": "r²SCAN+rVV10", "starting_structure": "a measured one from the Crystallography Open Database"}, "values": {"r²SCAN_gap_without_the_coupling_eV": 5.14, "r²SCAN_gap_with_the_coupling_eV": 5.14, "valence_top_at": "zone-boundary point k = (0, 0, 1)", "conduction_bottom_at": "Γ", "valence_spin_splitting_meV": 0, "valence_spin_splitting_coefficient_α_eV_Å": 0, "conduction_spin_splitting_meV": 0, "conduction_spin_splitting_coefficient_α_eV_Å": 0}, "ground_state": {"method": "r²SCAN+rVV10", "program": "dft", "energy_above_hull_meV_per_atom": 104, "magnetic_order": "none"}, "notes_on_the_results": {"notes": ["Without the coupling, neither edge is a threefold level that lies clear of the other bands, so no split-off energy is given."]}, "run_times": {"this_property": ["r²SCAN single point, 2 runs (80 atoms): 9 s (16 k-points) and 19 s (72 k-points) on 16 vCPUs (AMD EPYC).", "r²SCAN single point with band energies, 2 runs (80 atoms, 16 k-points): 12 s (bands at 18 k-points) and 21 s (bands at 37 k-points) on 16 vCPUs (AMD EPYC).", "r²SCAN+SOC single point with band energies (80 atoms, 16 k-points, with a search for the band edges over many further k-points): 52 s on 16 vCPUs (AMD EPYC).", "Together these used 30 vCPU-minutes."]}}